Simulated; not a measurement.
{"formula": "Sr4Bi2O9", "space_group": "P2_1/c", "property": "point defect", "of": {"defect": "Sr on Bi's site", "site": ["Bi", "2b", 0.5, 0, 0]}, "method": {"name": "r²SCAN supercell at one k-point, searched from several starting structures in PBEsol, corrected for its size, and set against HSE06's band edges", "program": "VASP 6.6.1, with our DFT code for the band edges and the permittivity, and pydefect 0.10.1 for the correction"}, "notes": ["Each charge's spin was chosen at a k-point that splits degenerate levels, and in PBEsol unless another came close there, so a higher one may be the true one. This Sr has no valence electron left to give once the defect's charge is −3, so at −1 the further holes are on the host's atoms. Only the nearest neighbours are listed, so longer bonds may be left out.", "The remaining notes are on the crystal's structure and ground state.", "The gap in r²SCAN is typically 20 to 30% too narrow, by our tests."], "caution": "Some of these results are doubtful; see the notes after them.", "values": {"host_band_gap_eV": 2.36, "stable_charges": [0, -1, -3], "further_charges_may_be_stable": true, "transition_levels": [{"charges": "0/-1", "above_valence_band_eV": null, "below_conduction_band_eV": null}, {"charges": "-1/-3", "above_valence_band_eV": 1.23, "below_conduction_band_eV": 1.13}], "formation_energy_with_fermi_level_at_valence_band_top_eV": {"0": null, "-1": 4.55, "-2": 6.5, "-3": 7.0}, "formation_energy_with_fermi_level_in_mid_gap_eV": 3.37, "growth_for_these_energies": {"chemical_potentials_from_elements_at_0_K_eV": {"Sr": -5.09, "Bi": -2.15}, "in_equilibrium_with": ["solid Sr₆Bi₂O₁₁ (structure by analogy)", "solid Sr₂Bi₂O₅ from the Materials Project"]}, "unpaired_electrons": {"0": 1, "-1": 0, "-3": 0}}, "structure": {"cell": {"a": 8.45, "b": 6.124, "c": 19.716, "beta": 114.96}, "sites": [["Sr", "4e", 0.0718, 0.0525, 0.8293], ["Sr", "4e", 0.1592, 0.001, 0.6673], ["Sr", "4e", 0.2499, 0.5528, 0.0097], ["Sr", "4e", 0.4177, 0.0477, 0.1667], ["Bi", "2a", 0, 0, 0], ["Bi", "2b", 0.5, 0, 0], ["Bi", "4e", 0.3303, 0.5069, 0.8376], ["O", "4e", 0.0912, 0.2107, 0.5548], ["O", "4e", 0.143, 0.6637, 0.5986], ["O", "4e", 0.1518, 0.0513, 0.3792], ["O", "4e", 0.194, 0.1896, 0.2462], ["O", "4e", 0.2166, 0.7133, 0.2788], ["O", "4e", 0.2256, 0.5388, 0.4666], ["O", "4e", 0.4623, 0.0336, 0.6907], ["O", "4e", 0.4697, 0.2046, 0.9065], ["O", "4e", 0.4967, 0.7176, 0.9353]], "relaxed_in": "r²SCAN", "starting_structure": "a guess, made by putting other elements into another crystal's structure, and relaxing or resizing it with learned potentials"}, "ground_state": {"method": "r²SCAN", "program": "our DFT code", "energy_above_hull_meV_per_atom": 0, "magnetic_order": "none"}, "notes_on_the_results": {"notes": ["Charges from +1 to −3 were calculated, in a supercell of 120 atoms whose images lie 10.4 Å apart. There, at one mean-value k-point, away from Γ, VASP relaxed 21 defect structures with PBEsol, and then, with r²SCAN, the best at each charge that the defect held. A relaxation stops, often at its first step in the second functional, once it is predicted to gain under 4 meV more in the first or 8 meV in the second, and that gain is counted. One that runs out of steps may have up to 50 meV left. The size correction (after Kumagai and Oba) uses a static permittivity of 16 to 25 by axis. Of two sites it is on the one that is lowest at a charge of −3, by 3.06 eV in PBEsol. Its other charges were started only there, and on another site its levels may differ.", "Aligned by the mean electrostatic potential, HSE06's valence-band top lies 0.78 eV below r²SCAN's, and its conduction-band bottom 0.15 eV above r²SCAN's, whose gap is 1.43 eV with the supercell's settings. These values leave out spin–orbit coupling, which widens the ground state's gap by 0.03 eV. Unless it is said below, a deep level stays put while those edges move, so its depth changes by that edge's shift.", "The level (−1/−3) takes more than one electron at once (negative U), and there the charge −2 lies 0.72 eV higher. At a charge of +1 the hole has a wide orbital made of the band's own states, so that hole's energy is counted from the valence-band top, and moves with it from r²SCAN to HSE06. It isn't clear whether one of its orbitals shifts with a band edge from r²SCAN to HSE06, which leaves its donor level (between 1.75 and 2.20 eV below the conduction-band bottom) and its acceptor level (between 0.61 and 1.05 eV above the valence-band top) unsettled.", "At a charge of −3, it has 6 O at 2.39 to 2.49 Å, where Bi had 6 O at 2.14 Å. At a charge of −1, it has 6 O at 2.31 to 2.48 Å, where Bi had 6 O at 2.14 Å, and lies 0.3 Å off the site, and one O atom has moved 1.3 Å off its site, and two O have formed a bond of 1.47 Å. At a charge of 0, with one unpaired electron and 50% of the atoms' spin on four O, it has 6 O at 2.30 to 2.52 Å, where Bi had 6 O at 2.14 Å, and lies 0.3 Å off the site, and one O atom has moved 1.3 Å off its site, and two O have formed a bond of 1.46 Å. At a charge of +1, with two unpaired electrons and 53% of the atoms' spin on five O, it has 6 O at 2.30 to 2.54 Å, where Bi had 6 O at 2.14 Å, and lies 0.4 Å off the site, and one O atom has moved 1.4 Å off its site, and two O have formed a bond of 1.44 Å.", "By these energies the crystal can't form from O₂ at 1000 K and 1 bar (−1.10 eV for O), so the growth that needs the least of that gas is taken, whether or not it is the best.", "At a charge of 0 the defect can capture an electron from the conduction-band bottom, which frees 1.31 eV. Its luminescence isn't settled, since its level (0/−1) turns on whether one of its orbitals moves with a band edge, which is in doubt, so these numbers are only for information. The atoms then move, by 3.5 amu^½ Å in mass-weighted distance, and give 0.41 eV to phonons, so the emission peaks at 0.89 eV. Of that relaxation, 0.22 eV is the correction for the cell's size, mostly for the ions' polarisation beyond it. The motion and its forces are only those within the cell. By the forces that set off that motion, the phonons' mean energy is 51 meV, and so the Huang–Rhys factor is 8.1. That makes the band 0.34 eV wide at half its height in the cold, and 0.39 eV at 300 K. The two states' parabolas cross 0.48 eV up, which is the classical barrier to capture without light. Any error in HSE06's gap passes into these energies.", "At a charge of −3 at least one starting structure didn't settle, or rearranged the whole cell, and is left out. It didn't settle on every site, so a lower one may have been missed. Not every starting structure settled in the search for a distortion that traps a hole at a charge of −3, so a lower state at a charge of −2 may have been missed.", "These further numbers aren't settled. At a charge of −2 the search for a trapped hole found one that is bound by 1.33 eV, but its level reached the gap's other edge, where this method can't follow it. The distortion that traps the hole costs 0.45 eV, so that its light would peak at 0.58 eV.", "At a charge of +1, but for the move of the valence-band top to HSE06's, holes are bound hardly more deeply than in the perfect crystal, if at all, and may lie on the host. So that charge isn't counted. Whether a charge more positive than 0 is stable isn't known, since that turns on an energy that this method can't give.", "These numbers aren't settled, and are only for information. With the Fermi level at the valence-band top, the formation energy came out at 3.34 eV at a charge of +1 and 3.50 eV at 0. Counted from the valence-band top, the runs put the level (+1/0) at 0.16 eV and the level (0/−1) at 1.05 eV.", "With the Fermi level less than 0.02 eV below the conduction-band bottom its energy is below zero, so it would form until it had pushed the Fermi level back."], "on_the_method": {"known_error": "This sort of defect wasn't checked systematically, but donors' levels deeper than 0.1 eV were 0.4 eV from measured ones on average, and anion vacancies' 0.6 eV; formation energies were 0.5 eV off for Schottky and Frenkel pairs, nearly all in halides, and a like calculation of neutral oxygen vacancies was 0.8 eV off."}}, "run_times": {"this_property": ["Our DFT code, r²SCAN single point (60 atoms, 12 k-points): 12 s on 16 vCPUs (Intel Xeon).", "Our DFT code, HSE06 single point with band energies (60 atoms, 8 k-points, bands at 3 k-points): 4.8 min on 32 vCPUs (Intel Xeon).", "Our DFT code, r²SCAN single point with band energies (60 atoms, 30 k-points, bands at 4 k-points): 33 s on 16 vCPUs (Intel Xeon).", "Our DFT code, r²SCAN DFPT Γ-point phonons, permittivity and Born charges with their ground state (60 atoms, 24 k-points, further k-points of its own for the field's response): 22 min on 16 vCPUs (Intel Xeon).", "pydefect, finite-size charge corrections, 30 runs: 2 to 5 s each on 4 vCPUs, summing to 76 s.", "Its runs, timed or not, include those on the perfect crystal, and any on an element, but not those behind its hull of competing phases."]}}